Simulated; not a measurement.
{"material": "amorphous SiO₂/largely crystalline HfO₂ with an oxide layer of 75% Eu and 25% La", "family": "dipole layers between amorphous silica and largely crystalline hafnia", "design": {"dopant": "Eu", "codopant": "La", "share": 25}, "added_cations_1e14_per_cm2": {"Eu": 5.44, "La": 1.81}, "method": "Learned potentials made this structure. NEP89 quenched the two films, and PET-MAD relaxed them, and then, with every mass set to 25 u, melted the middle of the stack at 5000 K, held it at 3200 K for 4.5 ps, cooled it to 1400 K in 9 ps and then to 100 K, and relaxed it. r²SCAN in VASP at 420 eV (PAW, Γ point, dipole correction) then relaxed it for up to 12 steps, towards 0.12 eV/Å. Atoms tagged 0 stayed where the potentials put them, and those tagged 2 moved as one body. A threshold shift is the vacuum step of a blank, which is the same stack with a layer of HfO₂, less this stack's. The learned potential is poor for open 4f shells, so it melted Y in place of Eu, and only the DFT relaxation tells the two apart. There Eu is trivalent, with its 4f electrons held in the core, so their levels are left out of the gap. Our DFT code has no PAW file of Eu, Gd or Yb with 4f in the core, so VASP calculated these cells. The undoped ones are our DFT code's.", "check_against_measurements": "This method missed its check: for six elements, differences between mean shifts were 0.32 V off, where 0.25 was allowed and predicting no change gives 0.44. That supports a large change's direction, and not its size. The other quantities are unchecked. No measured shift was compared for Eu.", "limits": "There is no silicon channel, gate metal or fixed charge, and the layer was put at the interface by hand. The potentials have no explicit long-range electrostatics. PET-MAD's energies favour large dipoles more than r²SCAN's do, so it probably exaggerates differences between layers. The slab's free faces can set its gap. The melt's height is fixed by an assumed volume for each oxide, which the added thickness mostly repeats.", "note": "This is one small glass. Its step scatters from glass to glass by 0.6 to 1.2 V, depending on the layer, so only the mean of many is a prediction. A state's shares are of its weight inside VASP's PAW spheres, and another division would give other shares.", "zero_of_the_shifts": "The blank only adds HfO₂ to HfO₂, which should shift nothing, yet its vacuum step lies 0.26 ± 0.05 V from that of the stack with no layer, for an unknown cause. So the zero of these shifts is unsure by about that much, and those from the blank were mostly more negative than the measured ones.", "threshold_shift_of_all_cells_V": {"mean": -0.453, "standard_error": 0.068, "cells": 128, "mean_from_the_stack_with_no_layer": -0.188}, "r2SCAN": {"vacuum_step_hafnia_less_silica_eV": -1.382, "slab_gap_eV": 4.33, "highest_filled_state_shares": {"O": 0.9, "Si": 0.0, "Hf": 0.03, "La": 0.03, "Eu": 0.03}, "lowest_empty_state_shares": {"O": 0.14, "Si": 0.0, "Hf": 0.85, "La": 0.0, "Eu": 0.0}, "threshold_shift_V": 0.152, "largest_force_left_eV_per_angstrom": 0.302, "dopants": {"Eu": {"effective_coordination_number": 5.01, "oxygen_bond_angstrom": 2.279, "share_of_its_oxygens_on_Si": 0.59, "share_of_its_oxygens_on_Hf": 0.59}, "La": {"effective_coordination_number": 5.9, "oxygen_bond_angstrom": 2.425, "share_of_its_oxygens_on_Si": 0.29, "share_of_its_oxygens_on_Hf": 0.71}}, "Si_O_Si_bridges": 40, "oxygens_on_one_Si": 16, "O_O_bonds": 0}, "structure_from_the_learned_potentials": {"cell_angstrom": [10.5, 10.5, 29.0], "elements": "O Si O O Si Si O O O O O Si O Si O Si O O Si O O O O Si Si O Si O Si O Si O O O Si Si O O Si O O O Si O Si O Si Si Si O O O Si Si O O O Si O O O O O O O Si O O O O O O O O O Hf Hf O O O O O O O O Hf O O O O O O O Hf O O O O O O Hf Hf O O O O Hf O Hf Hf O O O Hf Hf O O O O Hf O O O Hf O Hf O O O Hf Hf Hf O Hf O Hf O Hf Hf Hf Hf O O Hf O O O O O La La O O O O Eu Eu Eu Eu Eu O O O Eu", "tags": "10000011001001100010110110111100101010111001000100110000111000100000101021221112222212211222121221111221111112211112122111212222222222111122111111111111111111111111", "positions_angstrom": [[8.523, 9.328, 9.56], [5.124, 1.172, 6.159], [5.323, 3.706, 8.497], [8.865, 1.651, 5.862], [7.66, 2.62, 6.381], [10.136, 1.412, 6.832], [8.139, 4.746, 13.693], [3.928, 0.392, 10.184], [8.237, 4.099, 6.129], [4.528, 6.225, 8.503], [2.291, 5.775, 16.48], [8.641, 9.618, 7.989], [7.549, 8.554, 5.138], [1.692, 0.668, 14.044], [3.546, 2.546, 11.567], [0.167, 6.698, 8.523], [8.772, 8.165, 7.287], [3.753, 8.69, 8.964], [2.928, 9.999, 9.317], [9.89, 0.076, 7.711], [10.395, 1.045, 10.235], [3.097, 10.392, 14.491], [0.75, 8.021, 7.727], [2.199, 7.17, 15.54], [9.197, 8.335, 10.649], [2.434, 0.303, 8.023], [6.543, 7.048, 11.169], [5.582, 7.603, 12.359], [2.474, 3.718, 11.011], [3.368, 4.526, 9.938], [5.025, 7.752, 8.548], [9.002, 6.321, 5.319], [5.981, 1.945, 10.327], [10.246, 2.674, 7.861], [0.617, 10.421, 11.132], [6.013, 2.256, 8.694], [8.062, 7.597, 11.506], [3.163, 4.462, 7.1], [10.326, 2.583, 9.598], [2.018, 4.536, 12.3], [4.961, 0.617, 12.591], [3.552, 1.296, 5.779], [1.809, 5.321, 6.798], [9.987, 9.342, 11.675], [9.44, 5.14, 6.347], [1.423, 5.681, 8.351], [2.34, 0.419, 6.413], [8.657, 3.551, 14.743], [8.935, 7.883, 5.678], [7.305, 10.165, 7.265], [1.662, 9.586, 10.225], [1.406, 0.399, 12.446], [4.047, 4.688, 8.492], [1.264, 8.144, 6.178], [5.156, 1.198, 7.797], [0.493, 4.634, 6.077], [6.132, 7.748, 9.743], [4.632, 1.386, 11.206], [1.276, 3.136, 10.085], [9.471, 5.82, 7.825], [0.996, 1.225, 6.007], [10.416, 8.448, 5.274], [0.427, 0.2, 14.879], [2.024, 6.709, 5.931], [6.22, 2.295, 5.669], [6.49, 9.203, 6.216], [7.465, 2.416, 7.985], [5.609, 8.139, 7.072], [10.178, 7.228, 9.967], [2.268, 9.375, 5.891], [9.093, 3.297, 10.316], [5.518, 10.246, 5.482], [4.423, 5.164, 23.813], [2.68, 7.244, 19.14], [6.907, 10.412, 22.045], [8.382, 3.413, 23.432], [3.904, 10.343, 16.555], [0.351, 1.65, 20.206], [3.345, 4.847, 19.244], [1.657, 3.41, 22.046], [4.425, 8.662, 23.809], [6.904, 3.414, 22.049], [9.63, 3.421, 21.845], [4.425, 1.663, 23.81], [3.873, 4.034, 14.757], [5.792, 5.164, 22.339], [4.382, 10.415, 21.852], [5.683, 5.169, 20.294], [8.185, 8.47, 14.988], [1.657, 6.91, 22.048], [1.983, 1.658, 23.86], [9.677, 1.665, 23.798], [5.293, 8.659, 20.208], [0.544, 5.16, 22.331], [0.229, 8.772, 20.141], [7.237, 8.664, 23.86], [1.982, 5.157, 23.861], [0.346, 6.978, 18.009], [5.152, 1.346, 15.707], [5.756, 1.652, 20.204], [1.625, 5.418, 18.411], [0.547, 8.659, 22.329], [4.379, 6.915, 21.854], [0.322, 5.149, 20.13], [0.794, 3.428, 18.236], [8.37, 4.691, 18.813], [4.689, 3.426, 19.708], [2.341, 8.525, 16.493], [7.178, 8.727, 16.772], [0.547, 1.659, 22.328], [7.238, 1.662, 23.859], [3.304, 1.874, 19.57], [5.72, 3.611, 17.996], [9.441, 0.003, 19.61], [1.693, 1.563, 18.431], [1.983, 8.661, 23.86], [2.637, 1.384, 16.758], [6.906, 6.912, 22.05], [1.66, 10.41, 22.043], [4.344, 2.214, 14.13], [5.814, 6.813, 18.116], [8.267, 6.905, 17.147], [9.676, 5.165, 23.805], [9.694, 3.41, 19.63], [9.677, 8.661, 23.8], [8.383, 6.911, 23.433], [4.377, 3.418, 21.854], [9.63, 6.914, 21.844], [7.235, 5.162, 23.863], [3.128, 3.409, 23.438], [8.383, 10.411, 23.43], [5.794, 1.662, 22.338], [9.633, 10.413, 21.844], [3.13, 10.409, 23.436], [2.983, 10.011, 18.593], [6.873, 5.225, 17.343], [2.163, 2.214, 14.103], [4.571, 6.787, 19.667], [3.129, 6.909, 23.438], [5.795, 8.663, 22.338], [4.58, 0.039, 19.741], [0.363, 10.476, 18.159], [6.598, 5.898, 15.534], [1.404, 8.641, 18.41], [5.493, 10.469, 17.945], [8.614, 2.178, 13.863], [8.534, 1.756, 19.02], [7.765, 3.456, 16.131], [0.758, 6.885, 14.808], [5.359, 5.444, 13.746], [8.976, 6.959, 19.491], [5.79, 3.164, 13.118], [6.548, 5.442, 11.328], [10.097, 4.208, 15.161], [8.193, 9.17, 18.77], [8.899, 0.035, 14.519], [7.581, 3.554, 11.847], [1.711, 4.392, 14.44], [9.09, 6.483, 15.09], [6.85, 1.752, 17.362], [7.912, 0.095, 16.405], [3.396, 7.195, 14.418], [5.385, 9.014, 15.705], [4.594, 8.976, 13.673]]}, "structure_after_r2SCAN": {"cell_angstrom": [10.5, 10.5, 29.0], "elements": "O Si O O Si Si O O O O O Si O Si O Si O O Si O O O O Si Si O Si O Si O Si O O O Si Si O O Si O O O Si O Si O Si Si Si O O O Si Si O O O Si O O O O O O O Si O O O O O O O O O Hf Hf O O O O O O O O Hf O O O O O O O Hf O O O O O O Hf Hf O O O O Hf O Hf Hf O O O Hf Hf O O O O Hf O O O Hf O Hf O O O Hf Hf Hf O Hf O Hf O Hf Hf Hf Hf O O Hf O O O O O La La O O O O Eu Eu Eu Eu Eu O O O Eu", "tags": "10000011001001100010110110111100101010111001000100110000111000100000101021221112222212211222121221111221111112211112122111212222222222111122111111111111111111111111", "positions_angstrom": [[8.524, 9.336, 9.558], [5.124, 1.172, 6.159], [5.323, 3.706, 8.497], [8.865, 1.651, 5.862], [7.66, 2.62, 6.381], [10.136, 1.412, 6.832], [7.923, 5.088, 13.519], [3.908, 0.415, 10.19], [8.237, 4.099, 6.129], [4.528, 6.225, 8.503], [2.149, 6.181, 16.273], [8.641, 9.618, 7.989], [7.549, 8.554, 5.138], [1.558, 0.943, 13.919], [3.471, 2.571, 11.556], [0.167, 6.698, 8.523], [8.772, 8.165, 7.287], [3.753, 8.69, 8.964], [2.927, 10.001, 9.317], [9.89, 0.076, 7.711], [10.314, 1.056, 10.172], [3.034, 10.788, 14.346], [0.75, 8.021, 7.727], [2.032, 7.559, 15.314], [9.2, 8.346, 10.645], [2.434, 0.303, 8.023], [6.514, 7.16, 11.111], [5.544, 7.75, 12.259], [2.428, 3.769, 10.986], [3.346, 4.497, 9.896], [5.025, 7.752, 8.548], [9.002, 6.321, 5.319], [5.961, 1.976, 10.317], [10.246, 2.674, 7.861], [0.578, 10.463, 11.071], [6.013, 2.256, 8.694], [8.048, 7.634, 11.51], [3.163, 4.462, 7.1], [10.284, 2.607, 9.578], [2.048, 4.75, 12.178], [5.018, 0.745, 12.552], [3.552, 1.296, 5.779], [1.809, 5.321, 6.798], [9.99, 9.363, 11.646], [9.44, 5.14, 6.347], [1.423, 5.681, 8.351], [2.34, 0.419, 6.413], [8.494, 3.95, 14.588], [8.935, 7.883, 5.678], [7.305, 10.165, 7.265], [1.639, 9.608, 10.199], [1.34, 0.529, 12.348], [4.047, 4.688, 8.492], [1.264, 8.144, 6.178], [5.156, 1.198, 7.797], [0.493, 4.634, 6.077], [6.176, 7.85, 9.675], [4.603, 1.45, 11.182], [1.218, 3.143, 10.122], [9.471, 5.82, 7.825], [0.996, 1.225, 6.007], [10.416, 8.448, 5.274], [0.296, 0.462, 14.753], [2.024, 6.709, 5.931], [6.22, 2.295, 5.669], [6.49, 9.203, 6.216], [7.465, 2.416, 7.985], [5.609, 8.139, 7.072], [10.164, 7.224, 9.966], [2.268, 9.375, 5.891], [9.05, 3.349, 10.245], [5.518, 10.246, 5.482], [4.369, 5.638, 23.516], [2.602, 7.713, 18.856], [6.853, 10.887, 21.749], [8.328, 3.887, 23.136], [3.811, 10.713, 16.375], [0.314, 2.114, 19.934], [3.262, 5.34, 19.022], [1.603, 3.884, 21.75], [4.371, 9.136, 23.513], [6.85, 3.888, 21.753], [9.575, 3.896, 21.548], [4.371, 2.137, 23.513], [3.742, 4.232, 14.703], [5.738, 5.638, 22.043], [4.328, 10.889, 21.556], [5.614, 5.645, 20.008], [7.778, 8.873, 14.724], [1.603, 7.384, 21.752], [1.929, 2.132, 23.563], [9.623, 2.139, 23.502], [5.199, 9.125, 19.957], [0.49, 5.634, 22.035], [0.187, 9.25, 19.882], [7.183, 9.138, 23.564], [1.928, 5.632, 23.565], [0.255, 7.438, 17.78], [5.07, 1.654, 15.554], [5.68, 2.123, 19.896], [1.541, 5.892, 18.199], [0.493, 9.133, 22.033], [4.324, 7.389, 21.558], [0.252, 5.602, 19.87], [0.732, 3.885, 17.969], [8.31, 5.122, 18.556], [4.578, 3.908, 19.442], [2.224, 8.927, 16.243], [6.984, 9.117, 16.636], [0.493, 2.133, 22.032], [7.184, 2.136, 23.563], [3.238, 2.342, 19.273], [5.585, 4.1, 17.746], [9.398, 0.444, 19.357], [1.618, 2.013, 18.155], [1.929, 9.135, 23.564], [2.552, 1.795, 16.498], [6.852, 7.387, 21.754], [1.606, 10.885, 21.747], [4.143, 2.445, 14.008], [5.755, 7.331, 17.88], [8.143, 7.357, 16.894], [9.622, 5.639, 23.509], [9.641, 3.86, 19.349], [9.623, 9.136, 23.504], [8.329, 7.385, 23.137], [4.323, 3.892, 21.558], [9.576, 7.388, 21.548], [7.181, 5.637, 23.566], [3.074, 3.883, 23.142], [8.329, 10.886, 23.134], [5.74, 2.136, 22.042], [9.579, 10.888, 21.548], [3.075, 10.883, 23.139], [2.882, 10.469, 18.358], [6.767, 5.665, 17.13], [1.944, 2.509, 13.896], [4.488, 7.262, 19.408], [3.075, 7.383, 23.142], [5.741, 9.138, 22.041], [4.484, 0.502, 19.488], [0.29, 10.929, 17.892], [6.403, 6.288, 15.338], [1.32, 9.095, 18.141], [5.43, 10.793, 17.749], [8.433, 2.564, 13.722], [8.505, 2.2, 18.812], [7.618, 3.898, 15.973], [0.578, 7.33, 14.616], [5.184, 5.62, 13.588], [8.903, 7.402, 19.232], [5.588, 3.362, 13.001], [6.414, 5.566, 11.177], [9.935, 4.581, 14.966], [8.118, 9.598, 18.634], [8.718, 0.38, 14.314], [7.464, 3.689, 11.734], [1.578, 4.721, 14.325], [8.861, 6.933, 14.761], [6.746, 2.153, 17.231], [7.852, 0.439, 16.292], [3.221, 7.471, 14.194], [5.204, 9.342, 15.618], [4.545, 9.198, 13.554]]}, "run_times": ["melt and quench of 2 cells with the learned potential PET-MAD, 64 runs (164 atoms): 1,841 to 7,386 s each on 4 vCPUs (AMD EPYC, Intel Xeon).", "r²SCAN relaxation in VASP, 128 runs (164 atoms): 1,684 to 7,032 s each on 16 vCPUs (AMD EPYC, Intel Xeon).", "HSE06 single point in VASP, 4 runs (164 atoms): 1,469 to 5,395 s each on 16 vCPUs (AMD EPYC, Intel Xeon)."]}